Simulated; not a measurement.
{"material": "amorphous SiO₂/largely crystalline HfO₂ with an oxide layer of 50% Be and 50% Mg, at 10.9×10¹⁴ cations/cm²", "family": "thinner and thicker dipole layers between amorphous silica and largely crystalline hafnia", "design": {"dopant": "Be", "codopant": "Mg", "share": 50, "cations": 12}, "added_cations_1e14_per_cm2": {"Be": 5.44, "Mg": 5.44}, "method": "Learned potentials made this structure. NEP89 quenched the two films, and PET-MAD relaxed them, and then, with every mass set to 25 u, melted the middle of the stack at 5000 K, held it at 3200 K for 4.5 ps, cooled it to 1400 K in 9 ps and then to 100 K, and relaxed it. r²SCAN at 500 eV (PAW, Γ point, dipole correction) then relaxed it for up to 12 steps, towards 0.12 eV/Å. Atoms tagged 0 stayed where the potentials put them, and those tagged 2 moved as one body. The undoped stacks' and crystalline oxides' values were calculated beforehand in the DFT code, with the same PAW files. A threshold shift is the vacuum step of a blank, which is the same stack with a layer of HfO₂, less this stack's. The blank's layer has as many cations as this one. What HSE06 adds to the blank is taken from a blank with eight. No cell was tested for whether bonds still join the silica to the hafnia.", "check_against_measurements": "At this dose the method failed its check. With La, Al and Y, mean shifts from the blank were 0.37 V off, where predicting no shift gives 0.29, though the three came out in the measured order. From the stack with no layer, which wasn't the check's zero, they were 0.20 V off. The measured values were interpolated or scaled from other doses, and the other elements and quantities are unchecked at this one. No measured shift was compared for Be. Measured with Mg alone, in other stacks: −0.2 V (Ritzenthaler et al., ICICDT 2015) and −0.5 V (Sato et al., VLSI Symposium 2008), both at unknown doses.", "limits": "There is no silicon channel, gate metal or fixed charge, and the layer was put at the interface by hand. The potentials have no explicit long-range electrostatics. PET-MAD's energies favour large dipoles more than r²SCAN's do, so it probably exaggerates differences between layers. The slab's free faces can set its gap. The melt's height is fixed by an assumed volume for each oxide, which the added thickness mostly repeats.", "note": "This is one small glass. Its step scatters from glass to glass by 0.6 to 1.2 V, depending on the layer, so only the mean of many is a prediction. A state's shares are as the DFT code divides it among the atoms, and another division would give other shares.", "zero_of_the_shifts": "The blank only adds HfO₂ to HfO₂, which should shift nothing, yet its vacuum step lies 0.41 ± 0.05 V from that of the stack with no layer, for an unknown cause. So the zero of these shifts is unsure by about that much, and those from the blank were mostly more negative than the measured ones. This layer's mean shift is negative from the blank and positive from the stack with no layer, so the calculation doesn't show which way it moves a threshold.", "threshold_shift_of_all_cells_V": {"mean": -0.399, "standard_error": 0.084, "cells": 128, "mean_from_the_stack_with_no_layer": 0.011}, "r2SCAN": {"vacuum_step_hafnia_less_silica_eV": -1.346, "slab_gap_eV": 4.068, "highest_filled_state_shares": {"O": 0.93, "Si": 0.0, "Hf": 0.05, "Mg": 0.01, "Be": 0.0}, "lowest_empty_state_shares": {"O": 0.39, "Si": 0.0, "Hf": 0.61, "Mg": 0.0, "Be": 0.0}, "threshold_shift_V": 0.204, "largest_force_left_eV_per_angstrom": 0.082, "dopants": {"Be": {"effective_coordination_number": 3.19, "oxygen_bond_angstrom": 1.575, "share_of_its_oxygens_on_Si": 0.56, "share_of_its_oxygens_on_Hf": 0.44}, "Mg": {"effective_coordination_number": 4.15, "oxygen_bond_angstrom": 2.024, "share_of_its_oxygens_on_Si": 0.7, "share_of_its_oxygens_on_Hf": 0.39}}, "Si_O_Si_bridges": 40, "oxygens_on_one_Si": 16, "O_O_bonds": 0}, "structure_from_the_learned_potentials": {"cell_angstrom": [10.5, 10.5, 29.0], "elements": "O O O O O O Si O Si Si Si O O O O O Si Si Si O O O O O O Si Si Si O O O Si O O O O Si O O O O Si O O O O Si Si O O Si Si O O Si O O O O O Si Si Si Si O O O Si O O O Si O O Hf O O Hf O Hf O O O Hf O Hf O O O O Hf O Hf Hf Hf Hf O O O O O O Hf O O O Hf O Hf O O O O Hf O O Hf Hf O O O Hf O O Hf O Hf O O O Hf Hf O O O Hf Hf O O O O Hf O O Mg O Be O Mg O Mg O O O Mg Be Mg Be O O Be O Mg Be Be O O O", "tags": "101110011011010001010010011000100001011110010000100011110011111001010101211122122221221112212111211211222111121122221212211221122111221221112221111111111111111111111111", "positions_angstrom": [[7.864, 2.519, 10.18], [5.072, 6.774, 6.704], [4.131, 7.522, 9.736], [7.691, 3.122, 12.817], [2.478, 6.824, 13.939], [7.881, 7.636, 6.367], [1.552, 8.604, 6.709], [5.918, 8.964, 10.936], [3.174, 6.168, 9.781], [4.148, 9.952, 6.542], [5.967, 10.09, 12.115], [1.585, 6.436, 9.81], [2.979, 3.093, 6.611], [4.517, 10.222, 12.894], [3.766, 5.393, 8.434], [9.77, 1.144, 8.799], [4.413, 2.364, 6.843], [6.904, 8.65, 14.755], [8.202, 1.289, 9.202], [3.646, 5.304, 11.089], [1.189, 4.68, 8.193], [5.832, 3.13, 6.535], [3.142, 1.993, 12.735], [2.469, 7.542, 7.574], [9.342, 5.638, 5.646], [9.572, 6.474, 11.555], [3.303, 0.573, 12.078], [9.357, 4.074, 6.092], [6.7, 7.83, 8.558], [0.802, 9.751, 7.573], [8.589, 7.693, 11.05], [0.252, 5.694, 9.054], [4.373, 0.968, 5.994], [9.897, 6.681, 8.054], [2.63, 5.498, 6.111], [6.084, 6.369, 10.927], [3.447, 0.871, 8.996], [2.061, 10.034, 12.194], [0.525, 10.056, 10.259], [5.756, 3.659, 11.091], [1.479, 3.986, 14.186], [7.42, 2.819, 6.815], [1.883, 1.278, 8.813], [5.158, 5.208, 13.177], [0.444, 3.66, 6.004], [4.423, 2.023, 8.431], [1.805, 4.212, 6.736], [0.62, 0.262, 8.812], [6.906, 9.344, 13.219], [3.784, 10.035, 8.134], [9.432, 7.019, 6.513], [6.34, 7.835, 6.981], [5.603, 9.061, 15.629], [9.86, 5.394, 10.347], [5.736, 7.706, 9.931], [0.395, 7.066, 12.292], [8.34, 2.939, 5.406], [7.462, 1.465, 7.748], [9.623, 9.62, 12.232], [3.805, 0.579, 10.532], [5.193, 5.073, 11.578], [0.229, 4.67, 14.992], [0.921, 7.327, 13.83], [3.541, 6.37, 7.159], [8.438, 3.956, 7.49], [8.049, 10.357, 10.005], [2.795, 9.296, 5.837], [6.945, 2.606, 11.516], [5.598, 9.187, 6.417], [0.241, 1.168, 12.898], [0.24, 7.899, 5.97], [0.498, 10.424, 11.881], [7.777, 3.142, 21.575], [3.836, 3.29, 17.815], [2.842, 6.627, 19.492], [4.237, 5.792, 15.484], [7.776, 10.143, 21.576], [3.938, 1.388, 22.073], [3.492, 10.103, 17.704], [1.272, 6.637, 23.168], [7.82, 1.39, 23.533], [10.304, 6.639, 21.774], [10.304, 3.139, 21.776], [7.503, 3.196, 19.347], [2.567, 4.888, 23.544], [1.273, 3.137, 23.168], [3.831, 8.429, 19.929], [4.17, 6.556, 17.998], [8.965, 1.392, 19.827], [7.82, 4.889, 23.531], [6.527, 3.136, 23.162], [5.833, 9.998, 18.468], [9.19, 4.888, 22.06], [2.628, 3.282, 19.44], [5.228, 4.816, 17.367], [7.542, 10.281, 19.482], [0.126, 1.387, 23.588], [0.804, 2.74, 18.775], [10.205, 0.53, 15.995], [5.38, 1.386, 23.594], [6.385, 3.001, 17.59], [8.586, 8.489, 19.958], [1.273, 10.136, 23.168], [0.126, 4.888, 23.59], [2.526, 6.641, 21.587], [6.55, 5.037, 19.006], [10.337, 4.597, 18.357], [6.664, 7.54, 18.025], [5.021, 1.414, 17.926], [10.303, 10.137, 21.777], [10.403, 8.629, 16.952], [3.444, 1.364, 19.805], [5.051, 10.137, 21.781], [6.527, 6.636, 23.162], [2.567, 1.391, 23.545], [5.38, 8.386, 23.593], [4.923, 8.465, 17.483], [9.19, 1.388, 22.061], [1.064, 0.122, 18.262], [2.525, 3.142, 21.585], [7.778, 6.641, 21.575], [7.874, 6.675, 19.317], [8.939, 4.734, 19.938], [2.568, 8.39, 23.542], [3.939, 8.387, 22.071], [8.552, 10.374, 17.785], [1.597, 9.671, 16.275], [5.38, 4.887, 23.593], [7.819, 8.389, 23.53], [1.5, 5.128, 19.269], [2.498, 9.961, 19.443], [10.012, 1.31, 17.906], [0.126, 8.386, 23.59], [5.051, 3.137, 21.781], [6.664, 7.098, 14.327], [6.527, 10.136, 23.163], [9.191, 8.387, 22.06], [6.461, 4.849, 15.785], [6.378, 1.563, 19.659], [1.415, 8.042, 19.025], [5.051, 6.636, 21.779], [3.938, 4.887, 22.072], [2.525, 10.143, 21.586], [3.839, 4.848, 20.034], [3.195, 4.963, 13.814], [2.4, 0.579, 15.177], [3.289, 7.01, 15.268], [9.257, 3.981, 14.688], [7.75, 3.456, 16.037], [6.357, 1.103, 11.793], [4.29, 0.087, 14.95], [0.757, 8.825, 14.424], [8.607, 5.652, 12.583], [9.617, 6.536, 18.285], [1.657, 1.994, 13.975], [0.088, 7.785, 18.171], [9.734, 10.229, 14.156], [8.552, 4.25, 13.297], [0.068, 6.258, 14.706], [5.262, 1.24, 16.073], [8.803, 9.308, 10.899], [8.324, 9.188, 15.288], [7.226, 7.114, 12.449], [9.193, 9.538, 16.578], [5.717, 5.758, 14.708], [8.898, 3.138, 17.7], [3.103, 8.243, 16.129], [0.545, 4.532, 16.553]]}, "structure_after_r2SCAN": {"cell_angstrom": [10.5, 10.5, 29.0], "elements": "O O O O O O Si O Si Si Si O O O O O Si Si Si O O O O O O Si Si Si O O O Si O O O O Si O O O O Si O O O O Si Si O O Si Si O O Si O O O O O Si Si Si Si O O O Si O O O Si O O Hf O O Hf O Hf O O O Hf O Hf O O O O Hf O Hf Hf Hf Hf O O O O O O Hf O O O Hf O Hf O O O O Hf O O Hf Hf O O O Hf O O Hf O Hf O O O Hf Hf O O O Hf Hf O O O O Hf O O Mg O Be O Mg O Mg O O O Mg Be Mg Be O O Be O Mg Be Be O O O", "tags": "101110011011010001010010011000100001011110010000100011110011111001010101211122122221221112212111211211222111121122221212211221122111221221112221111111111111111111111111", "positions_angstrom": [[7.851, 2.526, 10.171], [5.072, 6.774, 6.704], [4.11, 7.533, 9.701], [7.651, 3.152, 12.802], [2.395, 6.924, 13.857], [7.881, 7.636, 6.367], [1.552, 8.604, 6.709], [5.841, 9.051, 10.836], [3.162, 6.182, 9.769], [4.148, 9.952, 6.542], [5.895, 10.134, 12.045], [1.574, 6.443, 9.799], [2.979, 3.093, 6.611], [4.467, 10.263, 12.859], [3.766, 5.393, 8.434], [9.77, 1.144, 8.799], [4.413, 2.364, 6.843], [6.788, 8.744, 14.7], [8.202, 1.289, 9.202], [3.625, 5.322, 11.078], [1.189, 4.68, 8.193], [5.832, 3.13, 6.535], [3.096, 2.027, 12.712], [2.469, 7.542, 7.574], [9.342, 5.638, 5.646], [9.5, 6.504, 11.504], [3.248, 0.604, 12.06], [9.357, 4.074, 6.092], [6.7, 7.83, 8.558], [0.802, 9.751, 7.573], [8.52, 7.715, 10.99], [0.252, 5.694, 9.054], [4.373, 0.968, 5.994], [9.897, 6.681, 8.054], [2.63, 5.498, 6.111], [6.048, 6.429, 10.934], [3.447, 0.871, 8.996], [2.018, 10.057, 12.179], [0.522, 10.027, 10.236], [5.75, 3.713, 11.063], [1.386, 4.087, 14.08], [7.42, 2.819, 6.815], [1.883, 1.278, 8.813], [5.122, 5.265, 13.16], [0.444, 3.66, 6.004], [4.423, 2.023, 8.431], [1.805, 4.212, 6.736], [0.62, 0.262, 8.812], [6.825, 9.326, 13.112], [3.784, 10.035, 8.134], [9.432, 7.019, 6.513], [6.34, 7.835, 6.981], [5.467, 9.189, 15.52], [9.837, 5.399, 10.333], [5.708, 7.738, 9.907], [0.314, 7.125, 12.227], [8.34, 2.939, 5.406], [7.462, 1.465, 7.748], [9.561, 9.646, 12.184], [3.792, 0.601, 10.531], [5.176, 5.117, 11.567], [0.152, 4.765, 14.917], [0.836, 7.418, 13.759], [3.541, 6.37, 7.159], [8.438, 3.956, 7.49], [8.014, 10.364, 9.98], [2.795, 9.296, 5.837], [6.916, 2.642, 11.494], [5.598, 9.187, 6.417], [0.18, 1.215, 12.785], [0.24, 7.899, 5.97], [0.454, 10.424, 11.842], [7.607, 3.315, 21.453], [3.705, 3.434, 17.712], [2.696, 6.789, 19.372], [4.148, 5.927, 15.415], [7.606, 10.316, 21.454], [3.768, 1.561, 21.95], [3.354, 10.254, 17.586], [1.103, 6.81, 23.046], [7.65, 1.563, 23.41], [10.135, 6.812, 21.652], [10.134, 3.312, 21.654], [7.375, 3.343, 19.246], [2.397, 5.061, 23.422], [1.103, 3.31, 23.046], [3.682, 8.594, 19.811], [4.046, 6.698, 17.911], [8.821, 1.559, 19.71], [7.65, 5.063, 23.409], [6.357, 3.31, 23.04], [5.695, 10.129, 18.364], [9.02, 5.061, 21.938], [2.482, 3.447, 19.32], [5.106, 4.957, 17.29], [7.404, 10.442, 19.36], [-0.043, 1.561, 23.466], [0.653, 2.902, 18.694], [10.061, 0.69, 15.878], [5.21, 1.56, 23.471], [6.25, 3.144, 17.521], [8.442, 8.649, 19.826], [1.103, 10.31, 23.046], [-0.044, 5.062, 23.468], [2.356, 6.814, 21.464], [6.421, 5.19, 18.917], [10.204, 4.756, 18.241], [6.538, 7.663, 17.869], [4.893, 1.564, 17.834], [10.133, 10.31, 21.655], [10.243, 8.82, 16.847], [3.304, 1.527, 19.692], [4.881, 10.311, 21.658], [6.357, 6.81, 23.039], [2.398, 1.564, 23.423], [5.21, 8.56, 23.471], [4.784, 8.598, 17.386], [9.02, 1.561, 21.938], [0.931, 0.298, 18.155], [2.355, 3.315, 21.463], [7.608, 6.815, 21.453], [7.752, 6.832, 19.177], [8.799, 4.903, 19.816], [2.398, 8.563, 23.42], [3.769, 8.56, 21.949], [8.394, 10.572, 17.657], [1.486, 9.792, 16.199], [5.21, 5.06, 23.471], [7.649, 8.562, 23.408], [1.363, 5.292, 19.144], [2.365, 10.133, 19.325], [9.885, 1.48, 17.79], [-0.044, 8.56, 23.468], [4.881, 3.311, 21.658], [6.597, 7.175, 14.327], [6.357, 10.31, 23.04], [9.021, 8.561, 21.938], [6.368, 4.955, 15.73], [6.236, 1.706, 19.557], [1.287, 8.215, 18.859], [4.882, 6.81, 21.657], [3.768, 5.06, 21.95], [2.355, 10.317, 21.464], [3.689, 5.013, 19.916], [3.126, 5.067, 13.759], [2.286, 0.695, 15.106], [3.19, 7.132, 15.188], [9.186, 4.064, 14.635], [7.609, 3.525, 15.934], [6.316, 1.148, 11.776], [4.194, 0.256, 14.874], [0.66, 8.919, 14.341], [8.534, 5.699, 12.541], [9.497, 6.695, 18.149], [1.55, 2.089, 13.881], [-0.06, 7.958, 18.046], [9.626, 10.333, 14.072], [8.486, 4.31, 13.257], [-0.016, 6.355, 14.644], [5.188, 1.394, 15.983], [8.74, 9.315, 10.871], [8.187, 9.347, 15.203], [7.18, 7.19, 12.456], [9.058, 9.747, 16.47], [5.639, 5.858, 14.666], [8.768, 3.296, 17.584], [2.968, 8.351, 16.058], [0.497, 4.626, 16.47]]}, "run_times": ["melt and quench of 2 cells with the learned potential PET-MAD, 64 runs (168 atoms): 2,767 to 6,503 s each on 4 vCPUs (AMD EPYC, Intel Xeon).", "r²SCAN relaxation, 128 runs (168 atoms): 121 to 727 s each on 16 vCPUs (AMD EPYC, Intel Xeon).", "HSE06 single point, 4 runs (168 atoms): 395 to 955 s each on 16 vCPUs (AMD EPYC, Intel Xeon)."]}